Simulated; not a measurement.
{"formula": "Bi2Pd2O7", "space_group": "Fd-3m", "property": "Bader charges", "method": {"name": "r²SCAN, with Bader's analysis of the density", "program": "our DFT code", "known_error": "In our tests on over 100 crystals, our DFT code's and VASP's mean charges of an element differed by 0.01 e in the median, and by about 0.3 e at most, in perchlorates, where our DFT code's match a calculation with all the electrons."}, "notes": ["Sites are numbered by element in the order of the structure's list, and are given only where an element's atoms differ by 0.05 e or more.", "A Bader charge is not an oxidation state: in a salt it's usually smaller, and in an alloy it also counts how the atoms share the space.", "Our own script averages the atoms' charges, and gives any maximum of the density on a bond between two like atoms of a non-metal or metalloid to those atoms.", "The values leave out spin–orbit coupling."], "caution": "The crystal's structure or ground state is in some doubt; see the notes after the results.", "structure": {"origin_choice": 2, "cell": {"a": 10.387}, "sites": [["Bi", "16c", 0, 0, 0], ["Pd", "16d", 0.5, 0.5, 0.5], ["O", "8a", 0.125, 0.125, 0.125], ["O", "48f", 0.4192, 0.125, 0.125]], "relaxed_in": "r²SCAN", "starting_structure": "a calculated one from the Alexandria database"}, "values": {"mean_charges_e": {"Bi": 2.0, "Pd": 1.52, "O": -1.01}, "charges_of_unlike_sites_e": {"O1": -1.29, "O2": -0.96}, "mean_basin_volumes_Å3": {"Bi": 16.6, "Pd": 11.5, "O": 12.0}}, "ground_state": {"method": "r²SCAN", "program": "our DFT code", "energy_above_hull_meV_per_atom": 27, "magnetic_order": "none"}, "notes_on_the_results": {"notes": ["The remaining notes are on the crystal's structure and ground state.", "In our tests on compounds of Rh, Ir, Pd, Pt or Au with oxygen or a halogen, so narrow a gap in r²SCAN was typically 45 to 65% narrower than HSE06's, which may itself be too wide."]}, "run_times": {"this_property": ["Our DFT code, r²SCAN single point with Bader charges (22 atoms, 5×5×5 k-mesh): 13 s on 4 vCPUs (AMD EPYC)."]}}